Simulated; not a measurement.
{"formula": "Cu2Sc2Ge4O13", "space_group": "P2_1/m", "property": "relaxed structure and formation energy", "method": {"name": "r²SCAN", "program": "dft", "known_error": "On oxides and halides in our tests, it missed measured formation enthalpies by 0.07 eV per atom and volumes by 1% on average. Its competing phases and elements may have used one too. Put on one zero, their energies agreed within 0.13 meV per atom in nine of ten, but about one magnetic run in fifty ended in another state."}, "notes": ["A learned potential took the relaxation's first steps, and DFT finished it. No distortion of lower symmetry was looked for, except any that an order of spins or orbitals brings, so the crystal may be unstable against one.", "The hull is built from a list of measured and predicted phases of these elements, in the same method. Most of those were relaxed by a learned potential and then loosely by DFT, which in a few left the potential's cell as it was.", "In our tests the cohesive energies of 22 transition metals missed by 0.4 eV per atom on average, and a compound carries its elements' errors in proportion.", "A label such as Ge1 counts that element's sites, in the structure's order.", "Our list of phases has no other structure of this formula, so none was compared.", "r²SCAN can choose the wrong magnetic order, or give one to a crystal that really has none."], "caution": "Some of these results are doubtful; see the notes after them.", "structure": {"cell": {"a": 4.909, "b": 8.733, "c": 12.343, "beta": 95.83}, "sites": [["Cu", "4f", 0.0473, 0.0028, 0.1233], ["Sc", "4f", 0.0472, 0.5607, 0.3723], ["Ge", "2e", 0.3997, 0.25, 0.4856], ["Ge", "2e", 0.5048, 0.25, 0.7682], ["Ge", "2e", 0.6052, 0.25, 0.0071], ["Ge", "2e", 0.6698, 0.25, 0.2473], ["O", "2e", 0.209, 0.25, 0.6773], ["O", "2e", 0.3595, 0.25, 0.894], ["O", "2e", 0.44, 0.25, 0.1269], ["O", "2e", 0.4513, 0.25, 0.3475], ["O", "2e", 0.7111, 0.25, 0.5671], ["O", "4f", 0.1271, 0.585, 0.7495], ["O", "4f", 0.1944, 0.5848, 0.9958], ["O", "4f", 0.21, 0.0821, 0.4959], ["O", "4f", 0.2894, 0.5871, 0.2403]], "relaxed_in": "r²SCAN", "before_relaxation": {"source": "a measured one from the Crystallography Open Database", "space_group": "P2_1/m", "cell": {"a": 4.886, "b": 8.698, "c": 12.34, "beta": 95.73}, "sites": [["Cu", "4f", 0.0474, 0.0032, 0.1226], ["Sc", "4f", 0.0472, 0.5601, 0.3722], ["Ge", "2e", 0.4002, 0.25, 0.4856], ["Ge", "2e", 0.5038, 0.25, 0.7682], ["Ge", "2e", 0.6008, 0.25, 0.0071], ["Ge", "2e", 0.6664, 0.25, 0.2473], ["O", "2e", 0.2074, 0.25, 0.6778], ["O", "2e", 0.3568, 0.25, 0.8938], ["O", "2e", 0.4344, 0.25, 0.1271], ["O", "2e", 0.4495, 0.25, 0.3477], ["O", "2e", 0.7134, 0.25, 0.567], ["O", "4f", 0.1296, 0.5853, 0.7498], ["O", "4f", 0.1979, 0.5862, 0.9958], ["O", "4f", 0.2095, 0.0814, 0.4962], ["O", "4f", 0.2902, 0.5875, 0.2402]]}}, "values": {"formation_energy_eV_per_atom": -2.101, "energy_above_hull_meV_per_atom": 16, "cohesive_energy_eV_per_atom": 5.35, "band_gap_eV": 1.98, "gap_is_direct": false, "least_direct_gap_eV": 2.0, "density_g_per_cm3": 4.51, "volume_Å3_per_atom": 12.53, "magnetic_order": "antiferromagnetic", "kind_of_order_is_decided_in_this_method": true, "net_moment_μB_per_formula_unit": 0.0, "dimensions_of_bonding": 3, "is_polar": false, "nearest_neighbours_Å": {"Ge–O": 1.72, "Cu–O": 1.93, "Sc–O": 2.07}, "neighbours": {"Cu": "4 O at 1.93 to 2.00 Å [CuO₄ square, angles 77 to 101°]", "Sc": "6 O at 2.07 to 2.17 Å", "Ge1, Ge2, Ge3 and Ge4": "4 O at 1.72 to 1.77 Å [GeO₄ tetrahedron, angles 100 to 114°]", "O1, O5 and O8": "1 Ge at 1.74 to 1.75 Å and 2 Sc at 2.07 to 2.17 Å", "O2 and O3": "2 Ge at 1.75 to 1.77 Å (113° apart)", "O4": "2 Ge at 1.72 and 1.75 Å (150° apart)", "O6 and O9": "1 Ge at 1.75 Å, 1 Cu at 1.94 to 2.00 Å and 1 Sc at 2.09 to 2.12 Å", "O7": "1 Ge at 1.75 Å and 2 Cu at 1.93 and 1.95 Å"}, "shortest_distances_of_other_pairs_Å": {"Ge–Ge": 2.94, "Cu–Cu": 3.03, "Cu–Sc": 3.12, "Cu–Ge": 3.29, "Sc–Sc": 3.31, "Sc–Ge": 3.37}, "lowest_mixture_of_other_formulas": [{"formula": "Sc2Ge2O7", "space_group": "Fd-3m", "share_of_atoms": 0.524, "formation_energy_eV_per_atom": -2.771, "structure_is_from": "the Materials Project"}, {"formula": "GeO2", "space_group": "P4_2/mnm", "share_of_atoms": 0.286, "formation_energy_eV_per_atom": -1.818, "structure_is_from": "the Materials Project"}, {"formula": "CuO", "space_group": "C2/c", "share_of_atoms": 0.191, "formation_energy_eV_per_atom": -0.771, "structure_is_from": "the Materials Project"}], "energy_above_that_mixture_meV_per_atom": 16}, "measured": ["Measured at an unlisted temperature: a = 4.886 Å, b = 8.698 Å, c = 12.340 Å and β = 95.73° (Redhammer and Roth, Journal of Solid State Chemistry 177, 2714, 2004; COD 1533047). The relaxed volume is 0.9% larger. In the measured cell, the relaxed fractional coordinates put every atom within 0.03 Å of its measured place.", "Measured: volume 12.42 Å³/atom (diffraction)."], "notes_on_the_results": {"notes": ["Through its 4 O, Cu shares edges with 1 Cu and 1 Sc, and corners with 4 Ge. Through its 6 O, Sc shares edges with 1 Cu and 2 Sc, and corners with 6 Ge. Through its 4 O, each Ge shares corners with 0 to 4 Cu, 0 to 6 Sc and 1 to 2 Ge (Ge–O–Ge 113 to 150°).", "The formation energy is relative to fcc Cu, hcp Sc (ferromagnetic in r²SCAN, unlike the real metal; the moments lower that metal by about 40 meV per Sc atom), diamond Ge and O₂ molecules.", "The relaxed crystal is itself among the listed phases, one from the Materials Project, and the Materials Project or the COD lists a sample in its space group.", "The band gap is indirect, from Γ to the zone-boundary point k = (0.5, 0, −0.5). The least direct gap lies at the zone-boundary point k = (0, 0, 0.5). Here k is in the reciprocal axes of the conventional cell.", "Without a U, the gap in r²SCAN of a compound with moments on an open d shell can be several times too narrow."]}, "run_times": {"relaxation_and_ground_state": ["The learned potential PET-MAD, first guess at the structure, which DFT may not use (42 atoms): 26 s on 4 vCPUs (AMD EPYC).", "r²SCAN single point, 23 runs (spin-polarised): from 15 s (42 atoms, 24 k-points, light settings) to 60 s (42 atoms, 72 k-points) on 16 vCPUs (AMD EPYC), summing to 12 min.", "r²SCAN single point (42 atoms, 20 k-points, light settings): 21 s on 4 vCPUs (AMD EPYC).", "r²SCAN relaxation, 2 runs (42 atoms, 20 k-points, spin-polarised, 5 steps): 33 to 43 s each on 16 vCPUs (AMD EPYC).", "r²SCAN single point with band energies, 2 runs (42 atoms, 72 k-points, spin-polarised): 97 s (bands at 26 k-points) and 2.0 min (bands at 52 k-points) on 16 vCPUs (AMD EPYC).", "Together these used 4.4 vCPU-hours."]}}